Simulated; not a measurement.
{"formula": "RbNp3O9", "space_group": "Pm", "property": "band gap", "method": {"name": "HSE06, without phonons or spin–orbit coupling", "program": "dft", "known_error": "We have no test on such magnets, and in our tests on four magnetic dioxides of actinides HSE06 missed the measured gap by 0.3 eV on average."}, "notes": ["The least direct gap is taken within one spin.", "HSE06 with spin–orbit coupling isn't set up here for magnets.", "Spin–orbit coupling, which is left out, splits a partly filled f shell, and may change this gap markedly.", "Coordinates of k are in the reciprocal axes of the conventional cell.", "The remaining notes are on the crystal's structure and ground state.", "A partly filled 5f shell has several states in r²SCAN, and a calculation can end in one that is up to 0.1 eV per atom above the lowest, with another gap and another ranking of the magnetic orders. An order of the 5f electrons can distort a crystal far more here than it really does: in our tests it strained a cubic one by 3.5%.", "The ground state's moments on neptunium are the spins alone, without the orbital moments that spin–orbit coupling brings. The real moments on neptunium, and their order, may be quite different, or they may vanish.", "r²SCAN puts the filled 5f levels of neptunium too high and the empty ones too low, so the real gap may be much wider than r²SCAN's, as it was by 1.5 to 2 eV in our tests of three dioxides.", "r²SCAN can choose the wrong magnetic order, or give one to a crystal that really has none."], "caution": "Some of these results are doubtful; see the notes after them.", "values": {"band_gap_eV": 1.96, "gap_type": "indirect", "valence_top_at": "Γ", "conduction_bottom_at": "zone-boundary point k = (0, 0.5, 0)", "least_direct_gap_eV": 2.6, "least_direct_gap_at": "Γ", "band_gap_with_spin_orbit_eV": null}, "structure": {"cell": {"a": 7.915, "b": 4.148, "c": 7.995, "beta": 118.68}, "sites": [["Rb", "1a", 0, 0, 0], ["Np", "1b", 0.0324, 0.5, 0.5747], ["Np", "1b", 0.5317, 0.5, 0.5735], ["Np", "1b", 0.533, 0.5, 0.0742], ["O", "1a", 0.0312, 0, 0.5804], ["O", "1a", 0.5321, 0, 0.0733], ["O", "1a", 0.5383, 0, 0.5826], ["O", "1b", 0.2277, 0.5, 0.8459], ["O", "1b", 0.2447, 0.5, 0.484], ["O", "1b", 0.4352, 0.5, 0.2502], ["O", "1b", 0.6332, 0.5, 0.8989], ["O", "1b", 0.824, 0.5, 0.6737], ["O", "1b", 0.8339, 0.5, 0.3069]], "relaxed_in": "r²SCAN", "starting_structure": "a calculated one from the Alexandria database"}, "ground_state": {"method": "r²SCAN", "program": "dft", "energy_above_hull_meV_per_atom": 35, "band_gap_eV": 0.21, "band_gap_with_spin_orbit_eV": 0.0, "magnetic_order": "ferrimagnetic"}, "notes_on_the_results": {"notes": ["Both edges belong to the majority spin.", "HSE06's state is the lower of two that were found with the d or f orbitals filled differently, by 2 meV per atom.", "The remaining notes are on the crystal's structure and ground state.", "The crystal's relaxation began in space group P6/mmm with 13 atoms in the primitive cell, and didn't keep that symmetry.", "Against the structure on which the magnetic orders were first compared, the lowest one's relaxation strains the crystal by up to 2.0% and shifts atoms by up to 0.49 Å."]}, "run_times": {"this_property": ["HSE06 single point with band energies, 2 runs (13 atoms, 45 k-points, bands at 7 k-points, spin-polarised): 7.2 to 7.7 min each on 16 vCPUs.", "PBEsol+U single point, 2 runs (13 atoms, 12 k-points, spin-polarised): 17 to 41 s each on 4 vCPUs (Intel Xeon).", "PBEsol+U search for the lowest filling of the orbitals (13 atoms, 12 k-points, spin-polarised, light settings): 95 s on 4 vCPUs (Intel Xeon).", "Together these used 4.1 vCPU-hours."]}}